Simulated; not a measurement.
{"formula": "Eu(TeO3)Br", "space_group": "Pnma", "property": "relaxed structure and formation energy", "method": {"name": "r²SCAN", "program": "dft", "known_error": "On oxides and halides in our tests, it missed measured formation enthalpies by 0.07 eV per atom and volumes by 1% on average. Its competing phases and elements may have used any of our builds. Put on one zero, their energies agreed within 0.13 meV per atom in nine of ten, but about one magnetic run in fifty ended in another state."}, "notes": ["A learned potential took the relaxation's first steps, and DFT finished it. No distortion of lower symmetry was looked for, except any that an order of spins or orbitals brings, so the crystal may be unstable against one.", "The values with spin–orbit coupling rest on a further run, with no atom moved and the spins started along c. All the others leave it out.", "The hull is built from a list of measured and predicted phases of these elements, in the same method. Most of those were relaxed by a learned potential and then loosely by DFT, which in a few left the potential's cell as it was.", "A label such as O1 counts that element's sites, in the structure's order.", "Our list of phases has no other structure of this formula, so none was compared.", "r²SCAN puts Eu's filled 4f levels too high, which narrows the gap of a compound of divalent Eu or closes it, and its volume can be 5% too small. It also binds trivalent Eu too weakly, by about 0.6 eV for each Eu atom beyond its usual error, in our test against measurement.", "Beside the open 4f shell of trivalent Ce, Eu or Yb, the gap in r²SCAN usually opens at the 4f levels, and was 4 to 8 times too narrow in our tests on five oxides.", "r²SCAN can choose the wrong magnetic order, or give one to a crystal that really has none."], "caution": "Some of these results are doubtful; see the notes after them.", "structure": {"cell": {"a": 7.566, "b": 7.111, "c": 9.467}, "sites": [["Eu", "4c", 0.1014, 0.25, 0.028], ["Te", "4c", 0.1943, 0.25, 0.6336], ["Br", "4c", 0.4561, 0.25, 0.1785], ["O", "4c", 0.2498, 0.25, 0.8248], ["O", "8d", 0.1417, 0.5686, 0.0707]], "relaxed_in": "r²SCAN", "before_relaxation": {"source": "a guess, made by putting other elements into another crystal's structure, and relaxing or resizing it with learned potentials", "space_group": "Pnma", "cell": {"a": 7.655, "b": 7.141, "c": 9.483}, "sites": [["Eu", "4c", 0.0974, 0.25, 0.0285], ["Te", "4c", 0.1967, 0.25, 0.634], ["Br", "4c", 0.4399, 0.25, 0.1832], ["O", "4c", 0.2457, 0.25, 0.8257], ["O", "8d", 0.1405, 0.5687, 0.0733]]}}, "values": {"formation_energy_eV_per_atom": -1.939, "energy_above_hull_meV_per_atom": 0, "cohesive_energy_eV_per_atom": 4.32, "band_gap_eV": 0.36, "gap_is_direct": false, "least_direct_gap_eV": 0.37, "density_g_per_cm3": 5.31, "volume_Å3_per_atom": 21.22, "magnetic_order": "ferromagnetic", "kind_of_order_is_decided_in_this_method": false, "net_moment_μB_per_formula_unit": 6.0, "formation_energy_with_spin_orbit_eV_per_atom": -1.941, "band_gap_with_spin_orbit_eV": 0.37, "dimensions_of_bonding": 3, "is_polar": false, "nearest_neighbours_Å": {"Te–O": 1.86, "Eu–O": 2.23, "Eu–Br": 2.99}, "neighbours": {"Eu": "5 O (1 at 2.23, 2 at 2.32 and 2 at 2.43 Å) and 2 Br at 2.99 and 3.04 Å [EuO₅Br₂ pentagonal bipyramid]", "Te": "3 O (1 at 1.86 and 2 at 1.89 Å) [TeO₃ trigonal pyramid]", "Br": "2 Eu at 2.99 and 3.04 Å (140° apart)", "O1": "1 Te at 1.86 Å and 1 Eu at 2.23 Å", "O2": "1 Te at 1.89 Å and 2 Eu at 2.32 and 2.43 Å"}, "shortest_distances_of_other_pairs_Å": {"Eu–Eu": 3.91}, "lowest_mixture_of_other_formulas": [{"formula": "Eu2Te4O11", "space_group": "C2/c", "share_of_atoms": 0.63, "formation_energy_eV_per_atom": -1.776, "structure_is_from": "the Materials Project"}, {"formula": "Eu2Br5", "space_group": "P2_1/m", "share_of_atoms": 0.216, "formation_energy_eV_per_atom": -2.125, "structure_is_by_analogy": true}, {"formula": "Eu2TeO6", "space_group": "P2_12_12_1", "share_of_atoms": 0.139, "formation_energy_eV_per_atom": -2.384, "structure_is_by_analogy": true}, {"formula": "TeBr4", "space_group": "I4_1/amd", "share_of_atoms": 0.015, "formation_energy_eV_per_atom": -0.418, "structure_is_by_analogy": true}], "energy_above_that_mixture_meV_per_atom": -24}, "notes_on_the_results": {"notes": ["Through its 2 Br and 5 O, Eu shares edges with 2 Eu and 1 Te, and corners with 2 Eu and 3 Te. Through its 3 O, Te shares an edge with 1 Eu, and corners with 3 Eu.", "The formation energy is relative to distorted bcc Eu (antiferromagnetic in r²SCAN), trigonal Te, solid Br₂ and O₂ molecules.", "Its Eu has a moment of about 6 μB, which marks it as trivalent, or nearly so. The real trivalent ion has no moment in its ground state, since its orbital moment, which is left out here, cancels its spin. r²SCAN also puts its one empty majority-spin 4f level at or just above the Fermi level, which closes any real gap or makes it far too narrow.", "The magnetic order is undecided, since an order that lay near or below parallel spins in rougher runs has no final run on this structure.", "A distortion to a lower symmetry strains the crystal by up to 0.4% and shifts atoms by up to 0.04 Å, which is averaged out in the structure that is given.", "The band gap is indirect, from a point near k = (0.2, 0.42, 0.49) to the zone-boundary point k = (0, 0.5, 0.5). At their nearest, the two edges' k-points lie 0.18 Å⁻¹ apart. Both edges of the gap belong to the majority spin. The least direct gap within one spin lies at a point near k = (0.17, 0.5, 0.5). Here k is in the reciprocal axes of the conventional cell.", "Spin–orbit coupling changes the gap by at most a third, and on average narrows the direct gaps by under a third of the least one, so the bands are taken not to be inverted by it."]}, "run_times": {"relaxation_and_ground_state": ["The learned potential PET-OMat, first guess at the structure, which DFT may not use (24 atoms): 10 s on 4 vCPUs (AMD EPYC).", "r²SCAN single point (24 atoms, 24 k-points, spin-polarised): 32 s on 4 vCPUs (AMD EPYC).", "r²SCAN single point, 11 runs (spin-polarised): from 18 s (48 atoms, 16 k-points, light settings) to 67 s (48 atoms, 50 k-points) on 16 vCPUs, summing to 6.2 min.", "r²SCAN relaxation, 3 runs (24 atoms, 36 k-points, spin-polarised): from 76 s to 10 min (both of those: 6 steps) on 16 vCPUs, summing to 21 min.", "r²SCAN single point, 7 runs (spin-polarised): from 39 s (24 atoms, 72 k-points) to 3.8 min (48 atoms, 12 k-points, light settings) on 16 vCPUs, summing to 14 min.", "r²SCAN single point, 4 runs (24 atoms, spin-polarised, light settings): from 64 s (32 k-points) to 6.3 min (24 k-points) on 4 vCPUs, summing to 11 min.", "r²SCAN relaxation, 2 runs (48 atoms, spin-polarised): 91 s (16 k-points, 6 steps) and 1.8 min (50 k-points, 4 steps) on 16 vCPUs (Intel Xeon).", "r²SCAN single point with band energies, 4 runs (24 atoms, spin-polarised): from 42 s (24 k-points, bands at 23 k-points) to 52 s (72 k-points, bands at 49 k-points) on 16 vCPUs, summing to 3.1 min.", "r²SCAN+SOC single point with band energies, 2 runs (24 atoms, 24 k-points): 65 s (with a search for the band edges over many further k-points) and 93 s (bands at 23 k-points) on 16 vCPUs (Intel Xeon).", "Together these used 14 vCPU-hours."]}}